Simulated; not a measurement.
{"formula": "C18H10Br2N2O2S", "space_group": "C2/c", "property": "orbital make-up of the electronic states", "method": {"name": "r²SCAN+rVV10, with Löwdin's projections of the states", "program": "our DFT code", "known_error": "In our tests on 61 crystals, our DFT code and VASP agreed within 0.05 eV on a centre and 1 point on a share nine times in ten, but another choice of orbitals often changes a share by 10 to 60% of itself, and typically moves a centre by 0.1 eV, or by 0.3 for an early metal's d and 0.7 for a metal's p."}, "notes": ["Our DFT code projects the states on free atoms' orbitals, made orthogonal by Löwdin's method, and our own script averages over energy, so counts and shares are approximate.", "A shell's centre is the mean energy of the middle 80% of its filled states, over all its element's atoms, and its marks are the means around their 10% and 90% points. Its count includes its share of the bonds, so a formally empty shell has one too.", "Energies are from the valence-band top, and states are counted down to −12 eV. A shell may have gaps between its marks, so its centre is a mean and needn't be a level. Weight in a distant band can pull a mark far out, and the centre too.", "The shares of the highest filled and the lowest empty state are means over any states that are degenerate with them. Those within 0.3 eV can differ, since a flatter band nearby can outweigh that state.", "The rest of the states lies in shells that aren't named, such as most elements' outer s, or in no orbital, as between the atoms.", "These states are calculated without spin–orbit coupling, which would split Br 4p.", "The remaining notes are on the crystal's structure and ground state.", "In a crystal of molecules, the gap in r²SCAN+rVV10 was typically 35 to 45% narrower than by G₀W₀ in our tests."], "caution": "Some of these results are doubtful; see the notes after them.", "structure": {"cell": {"a": 22.028, "b": 4.904, "c": 17.46, "beta": 123.81}, "sites": [["C", "8f", 0.0146, 0.1995, 0.4411], ["C", "8f", 0.0255, 0.0719, 0.6933], ["C", "8f", 0.0287, -0.0016, 0.3953], ["C", "8f", 0.0956, 0.0531, 0.2372], ["C", "8f", 0.1021, 0.2615, 0.1846], ["C", "8f", 0.1575, 0.0107, 0.8255], ["C", "8f", 0.168, 0.4087, 0.2245], ["C", "8f", 0.221, 0.133, 0.3595], ["C", "8f", 0.2269, 0.3493, 0.3111], ["H", "8f", 0.0566, 0.2587, 0.5112], ["H", "8f", 0.082, 0.0964, 0.93], ["H", "8f", 0.1555, 0.1751, 0.8651], ["H", "8f", 0.1702, 0.4296, 0.6839], ["H", "8f", 0.2229, 0.0346, 0.6582], ["O", "8f", 0.0632, 0.4514, 0.8202], ["N", "8f", 0.0476, 0.3307, 0.0974], ["S", "4e", 0, 0.6983, 0.25], ["Br", "8f", 0.1943, 0.4619, 0.5245]], "relaxed_in": "r²SCAN+rVV10", "starting_structure": "a measured one from the Crystallography Open Database"}, "values": {"filled_shells": {"C 2p": {"electrons_per_atom": 2.7, "centre_eV": -4.87, "lower_mark_eV": -9.5, "upper_mark_eV": -0.9}, "H 1s": {"electrons_per_atom": 0.7, "centre_eV": -5.83, "lower_mark_eV": -9.9, "upper_mark_eV": -3.2}, "O 2p": {"electrons_per_atom": 4.8, "centre_eV": -3.55, "lower_mark_eV": -7.0, "upper_mark_eV": -2.0}, "N 2p": {"electrons_per_atom": 3.5, "centre_eV": -3.23, "lower_mark_eV": -8.9, "upper_mark_eV": -0.5}, "S 3p": {"electrons_per_atom": 1.7, "centre_eV": -7.23, "lower_mark_eV": -10.7, "upper_mark_eV": -4.8}, "Br 4p": {"electrons_per_atom": 5.0, "centre_eV": -2.2, "lower_mark_eV": -5.3, "upper_mark_eV": -0.7}}, "shares_within_0.3_eV_of_the_valence_band_top_percent": {"C 2p": 72, "Br 4p": 19, "N 2p": 7, "the rest": 1}, "shares_within_0.3_eV_of_the_conduction_band_bottom_percent": {"C 2p": 69, "N 2p": 20, "S 3p": 2, "O 2p": 1, "Br 4p": 1, "the rest": 6}, "shares_of_the_highest_filled_state_percent": {"C 2p": 75, "Br 4p": 16, "N 2p": 8, "O 2p": 1, "the rest": 1}, "shares_of_the_lowest_empty_state_percent": {"C 2p": 70, "N 2p": 19, "S 3p": 2, "O 2p": 2, "Br 4p": 1, "the rest": 7}}, "ground_state": {"method": "r²SCAN+rVV10", "program": "our DFT code", "energy_above_hull_meV_per_atom": 338, "magnetic_order": "none"}, "notes_on_the_results": {"notes": ["What a shell has below the lowest energy that is counted, as in the 2s bands of N, O and F, is left out, so its count can be short. That limit may run through a band here, so the marks and centres of S 3p may depend on it."]}, "run_times": {"this_property": ["Our DFT code, r²SCAN+rVV10 single point with density of states (70 atoms, 6×6×6 k-mesh, 12×12×12 k-mesh for the density of states): 8.6 min on 16 vCPUs (AMD EPYC)."]}}